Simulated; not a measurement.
{"material": "amorphous SiO₂/largely crystalline HfO₂ with an oxide layer of 75% Dy and 25% Ca", "family": "dipole layers between amorphous silica and largely crystalline hafnia", "design": {"dopant": "Ca", "codopant": "Dy", "share": 75}, "added_cations_1e14_per_cm2": {"Ca": 1.81, "Dy": 5.44}, "method": "Learned potentials made this structure. NEP89 quenched the two films, and PET-MAD relaxed them, and then, with every mass set to 25 u, melted the middle of the stack at 5000 K, held it at 3200 K for 4.5 ps, cooled it to 1400 K in 9 ps and then to 100 K, and relaxed it. r²SCAN in our DFT code at 500 eV (PAW, Γ point, dipole correction) then relaxed it for up to 12 steps, towards 0.12 eV/Å. Atoms tagged 0 stayed where the potentials put them, and those tagged 2 moved as one body. The undoped stacks' and crystalline oxides' values were calculated beforehand in our DFT code, with the same PAW files. A threshold shift is the vacuum step of a blank, which is the same stack with a layer of HfO₂, less this stack's. The learned potential is poor for open 4f shells, so it melted Y in place of Dy, and only the DFT relaxation tells the two apart. There Dy is trivalent, with its 4f electrons held in the core, so their levels are left out of the gap.", "check_against_measurements": "This method missed its check: for six elements, differences between mean shifts were 0.32 V off, where 0.25 was allowed and predicting no change gives 0.44. That supports a large change's direction, and not its size. The other quantities are unchecked. No measured shift was compared for Ca. Measured with Dy alone, in other stacks: about −0.25 V from a 1 nm cap, of which an unknown share reached the interface (Van Elshocht et al., Journal of Vacuum Science and Technology B 27, 209, 2009).", "limits": "There is no silicon channel, gate metal or fixed charge, and the layer was put at the interface by hand. The potentials have no explicit long-range electrostatics. PET-MAD's energies favour large dipoles more than r²SCAN's do, so it probably exaggerates differences between layers. The slab's free faces can set its gap. The melt's height is fixed by an assumed volume for each oxide, which the added thickness mostly repeats.", "note": "This is one small glass. Its step scatters from glass to glass by 0.6 to 1.2 V, depending on the layer, so only the mean of many is a prediction. A state's shares are as our DFT code divides it among the atoms, and another division would give other shares.", "caution": "Some of these results are doubtful; see the notes after them.", "zero_of_the_shifts": "The blank only adds HfO₂ to HfO₂, which should shift nothing, yet its vacuum step lies 0.26 ± 0.05 V from that of the stack with no layer, for an unknown cause. So the zero of these shifts is unsure by about that much, and those from the blank were mostly more negative than the measured ones.", "threshold_shift_of_all_cells_V": {"mean": -0.595, "standard_error": 0.078, "cells": 128, "mean_from_the_stack_with_no_layer": -0.33}, "r2SCAN": {"vacuum_step_hafnia_less_silica_eV": -1.346, "slab_gap_eV": 4.53, "highest_filled_state_shares": {"Si": 0.01, "O": 0.94, "Hf": 0.03, "Dy": 0.01, "Ca": 0.0}, "lowest_empty_state_shares": {"Si": 0.0, "O": 0.4, "Hf": 0.6, "Dy": 0.0, "Ca": 0.0}, "threshold_shift_V": -0.52, "largest_force_left_eV_per_angstrom": 0.071, "dopants": {"Ca": {"effective_coordination_number": 5.51, "oxygen_bond_angstrom": 2.381, "share_of_its_oxygens_on_Si": 0.45, "share_of_its_oxygens_on_Hf": 0.55}, "Dy": {"effective_coordination_number": 4.7, "oxygen_bond_angstrom": 2.222, "share_of_its_oxygens_on_Si": 0.54, "share_of_its_oxygens_on_Hf": 0.42}}, "Si_O_Si_bridges": 42, "oxygens_on_one_Si": 12, "O_O_bonds": 0}, "structure_from_the_learned_potentials": {"cell_angstrom": [10.5, 10.5, 29.0], "elements": "Si O O O O Si O Si O O O O O O O O Si O O O O Si Si O Si Si Si Si O O O O O O O O O Si O O O Si Si O O O Si O Si Si Si Si O O Si O O O O O O O Si Si O O Si Si O Si O O O O O O O Hf O O O O O O Hf Hf Hf Hf Hf Hf Hf O O Hf Hf Hf Hf Hf Hf Hf Hf Hf Hf O O O O O Hf O O O Hf O O Hf O O O O O O O O O O O O O Hf O O Hf O O O O O Hf O O O O O O Dy O Ca O Dy O Dy O Dy O O O Ca O Dy O O Dy", "tags": "0000011001100101111111111000100010000001101111100111010010010100111111102211121211121211122221211111122122122111212211122212221222112222111221121111111111111111111", "positions_angstrom": [[9.438, 1.567, 7.478], [3.667, 6.087, 7.637], [10.252, 8.343, 5.857], [7.912, 2.169, 7.63], [0.241, 3.894, 8.759], [0.24, 9.275, 11.692], [7.493, 2.202, 14.765], [0.986, 3.529, 7.385], [6.335, 0.138, 7.392], [4.443, 2.931, 11.082], [5.278, 10.262, 14.226], [3.45, 8.221, 9.16], [4.907, 9.695, 5.5], [1.734, 2.186, 10.74], [9.073, 8.654, 8.356], [2.682, 4.359, 11.861], [1.558, 5.48, 12.314], [7.082, 2.294, 11.5], [0.486, 5.421, 11.082], [1.722, 9.205, 12.322], [2.965, 8.313, 14.394], [8.088, 8.223, 12.419], [8.785, 3.085, 14.534], [9.189, 10.379, 15.598], [10.029, 4.891, 9.845], [6.342, 1.71, 7.747], [2.511, 9.424, 8.57], [1.383, 8.343, 6.06], [4.534, 4.946, 14.383], [2.467, 2.821, 7.508], [5.47, 8.047, 7.44], [5.261, 2.635, 6.931], [8.941, 3.461, 12.962], [9.355, 0.16, 6.697], [1.267, 4.969, 6.711], [10.402, 2.577, 6.622], [9.43, 6.233, 9.097], [3.481, 10.419, 5.912], [10.253, 1.352, 8.872], [1.858, 10.387, 9.647], [5.171, 6.41, 9.69], [2.72, 5.62, 6.39], [5.481, 9.85, 12.686], [8.814, 4.031, 10.458], [5.86, 1.76, 9.281], [7.656, 7.134, 13.475], [2.909, 2.728, 11.747], [7.583, 8.795, 6.112], [6.082, 9.27, 6.577], [5.682, 1.84, 10.862], [2.949, 8.266, 12.798], [9.297, 7.74, 9.659], [2.229, 6.995, 5.627], [10.424, 0.31, 11.272], [9.071, 9.065, 6.768], [2.196, 9.582, 5.342], [1.055, 5.388, 13.814], [1.453, 8.596, 7.666], [3.56, 4.339, 5.724], [7.052, 9.475, 12.496], [3.37, 10.364, 7.552], [0.143, 8.279, 10.416], [4.518, 7.212, 8.449], [3.714, 2.834, 6.411], [0.032, 1.162, 17.532], [2.674, 6.752, 12.184], [10.449, 0.859, 15.871], [7.883, 3.699, 11.751], [3.031, 2.092, 13.19], [0.788, 1.02, 10.088], [5.162, 0.491, 11.568], [3.457, 1.497, 5.481], [0.163, 9.87, 21.632], [3.668, 2.096, 21.84], [10.498, 3.598, 18.006], [3.584, 8.818, 17.87], [7.157, 6.206, 17.862], [7.166, 0.624, 23.22], [5.434, 3.491, 20.004], [7.162, 9.869, 21.633], [7.269, 0.965, 17.805], [7.156, 3.457, 18.048], [1.909, 3.484, 19.887], [5.414, 7.03, 23.651], [7.121, 4.875, 19.528], [3.666, 0.622, 23.219], [8.852, 2.291, 18.375], [7.157, 10.094, 19.483], [1.872, 7.393, 18.238], [1.914, 8.461, 22.116], [8.915, 3.214, 22.136], [8.913, 4.588, 23.605], [1.916, 1.774, 23.656], [8.9, 7.432, 18.202], [5.415, 8.46, 22.116], [0.155, 10.069, 19.497], [1.96, 2.413, 18.126], [5.406, 2.188, 18.156], [5.458, 7.487, 18.193], [3.729, 4.892, 19.532], [3.556, 10.143, 19.451], [7.164, 5.88, 23.23], [3.664, 5.881, 23.23], [5.383, 0.728, 19.566], [8.914, 7.029, 23.651], [5.413, 9.835, 23.583], [9.037, 7.251, 16.167], [1.912, 4.588, 23.605], [5.416, 3.212, 22.137], [5.388, 8.749, 19.908], [8.856, 5.995, 19.756], [5.43, 6.041, 19.715], [0.164, 5.88, 23.229], [3.812, 3.524, 18.052], [3.662, 4.62, 21.651], [0.165, 0.624, 23.219], [8.905, 8.736, 19.94], [8.963, 0.772, 19.686], [1.944, 5.994, 19.73], [0.163, 4.622, 21.65], [5.414, 4.588, 23.604], [7.165, 4.622, 21.65], [1.746, 0.79, 19.583], [0.165, 2.098, 21.84], [8.917, 9.833, 23.584], [1.913, 7.03, 23.649], [3.46, 1.008, 17.87], [3.665, 7.344, 21.834], [0.164, 7.343, 21.832], [8.915, 8.459, 22.116], [5.525, 7.446, 16.12], [0.114, 6.18, 18.032], [1.916, 3.212, 22.136], [8.916, 1.772, 23.658], [7.164, 7.343, 21.833], [7.166, 2.098, 21.842], [2.021, 3.375, 16.244], [8.901, 3.466, 20.021], [0.129, 4.892, 19.59], [5.417, 1.773, 23.658], [1.916, 9.835, 23.584], [1.913, 8.744, 19.95], [0.194, 8.753, 17.958], [3.66, 9.869, 21.631], [3.703, 6.264, 17.868], [6.989, 0.381, 15.602], [5.181, 1.735, 16.17], [0.172, 8.522, 15.244], [1.32, 0.123, 15.494], [3.669, 6.539, 15.521], [6.752, 4.799, 11.992], [4.833, 5.464, 11.548], [10.126, 2.32, 15.146], [0.416, 4.946, 15.993], [9.639, 8.776, 12.805], [1.632, 6.894, 16.246], [8.784, 4.488, 15.374], [3.497, 10.158, 15.83], [4.457, 8.61, 12.266], [3.808, 3.029, 14.994], [8.164, 7.811, 10.829], [7.173, 8.781, 17.972], [7.336, 6.243, 15.403]]}, "structure_after_r2SCAN": {"cell_angstrom": [10.5, 10.5, 29.0], "elements": "Si O O O O Si O Si O O O O O O O O Si O O O O Si Si O Si Si Si Si O O O O O O O O O Si O O O Si Si O O O Si O Si Si Si Si O O Si O O O O O O O Si Si O O Si Si O Si O O O O O O O Hf O O O O O O Hf Hf Hf Hf Hf Hf Hf O O Hf Hf Hf Hf Hf Hf Hf Hf Hf Hf O O O O O Hf O O O Hf O O Hf O O O O O O O O O O O O O Hf O O Hf O O O O O Hf O O O O O O Dy O Ca O Dy O Dy O Dy O O O Ca O Dy O O Dy", "tags": "0000011001100101111111111000100010000001101111100111010010010100111111102211121211121211122221211111122122122111212211122212221222112222111221121111111111111111111", "positions_angstrom": [[9.438, 1.567, 7.478], [3.667, 6.087, 7.637], [10.252, 8.343, 5.857], [7.912, 2.169, 7.63], [0.241, 3.894, 8.759], [0.099, 9.297, 11.66], [7.278, 2.246, 14.509], [0.986, 3.529, 7.385], [6.335, 0.138, 7.392], [4.384, 2.992, 11.032], [5.098, 10.242, 14.053], [3.45, 8.221, 9.16], [4.907, 9.695, 5.5], [1.691, 2.198, 10.676], [9.073, 8.654, 8.356], [2.611, 4.383, 11.792], [1.478, 5.493, 12.219], [6.997, 2.26, 11.436], [0.352, 5.366, 11.071], [1.572, 9.241, 12.294], [2.879, 8.35, 14.236], [7.899, 8.28, 12.278], [8.588, 3.113, 14.333], [8.924, 10.438, 15.395], [9.955, 4.859, 9.799], [6.342, 1.71, 7.747], [2.511, 9.424, 8.57], [1.383, 8.343, 6.06], [4.431, 5.043, 14.121], [2.467, 2.821, 7.508], [5.47, 8.047, 7.44], [5.261, 2.635, 6.931], [8.916, 3.424, 12.777], [9.355, 0.16, 6.697], [1.267, 4.969, 6.711], [10.402, 2.577, 6.622], [9.43, 6.233, 9.097], [3.481, 10.419, 5.912], [10.253, 1.352, 8.872], [1.834, 10.363, 9.658], [5.161, 6.412, 9.694], [2.72, 5.62, 6.39], [5.317, 9.863, 12.515], [8.691, 3.997, 10.294], [5.788, 1.777, 9.24], [7.341, 7.195, 13.275], [2.847, 2.76, 11.671], [7.583, 8.795, 6.112], [6.082, 9.27, 6.577], [5.582, 1.867, 10.804], [2.823, 8.29, 12.648], [9.253, 7.726, 9.636], [2.229, 6.995, 5.627], [10.336, 0.332, 11.236], [9.071, 9.065, 6.768], [2.196, 9.582, 5.342], [1.011, 5.43, 13.729], [1.453, 8.596, 7.666], [3.56, 4.339, 5.724], [6.898, 9.558, 12.295], [3.37, 10.364, 7.552], [0.073, 8.26, 10.425], [4.518, 7.212, 8.449], [3.714, 2.834, 6.411], [-0.223, 1.208, 17.319], [2.534, 6.785, 12.047], [10.195, 0.894, 15.666], [7.811, 3.665, 11.615], [2.94, 2.109, 13.11], [0.764, 1.003, 10.077], [4.967, 0.534, 11.448], [3.457, 1.497, 5.481], [-0.143, 9.97, 21.329], [3.361, 2.196, 21.537], [10.212, 3.676, 17.726], [3.305, 8.907, 17.587], [6.863, 6.289, 17.593], [6.86, 0.724, 22.917], [5.14, 3.579, 19.704], [6.856, 9.97, 21.33], [6.98, 1.059, 17.556], [6.874, 3.55, 17.748], [1.636, 3.576, 19.585], [5.108, 7.131, 23.348], [6.826, 4.965, 19.234], [3.359, 0.722, 22.916], [8.566, 2.382, 18.094], [6.866, 10.177, 19.192], [1.578, 7.491, 17.976], [1.608, 8.561, 21.813], [8.609, 3.314, 21.833], [8.606, 4.688, 23.302], [1.609, 1.874, 23.353], [8.594, 7.515, 17.917], [5.108, 8.561, 21.813], [-0.139, 10.18, 19.189], [1.682, 2.502, 17.846], [5.133, 2.275, 17.897], [5.16, 7.569, 17.915], [3.433, 4.982, 19.236], [3.264, 10.236, 19.158], [6.857, 5.98, 22.927], [3.358, 5.981, 22.927], [5.086, 0.813, 19.289], [8.607, 7.13, 23.348], [5.107, 9.935, 23.28], [8.734, 7.275, 15.898], [1.606, 4.688, 23.302], [5.109, 3.312, 21.834], [5.098, 8.842, 19.615], [8.558, 6.089, 19.474], [5.132, 6.128, 19.433], [-0.142, 5.98, 22.926], [3.558, 3.626, 17.733], [3.356, 4.72, 21.348], [-0.141, 0.724, 22.916], [8.598, 8.837, 19.633], [8.669, 0.875, 19.412], [1.644, 6.081, 19.456], [-0.143, 4.722, 21.346], [5.108, 4.689, 23.301], [6.858, 4.722, 21.347], [1.466, 0.883, 19.312], [-0.142, 2.199, 21.537], [8.611, 9.933, 23.281], [1.607, 7.13, 23.346], [3.179, 1.109, 17.583], [3.358, 7.444, 21.531], [-0.143, 7.444, 21.529], [8.608, 8.559, 21.813], [5.225, 7.447, 15.872], [-0.181, 6.277, 17.77], [1.61, 3.313, 21.833], [8.609, 1.873, 23.355], [6.858, 7.443, 21.53], [6.86, 2.198, 21.538], [1.758, 3.516, 15.999], [8.595, 3.561, 19.721], [-0.17, 4.983, 19.302], [5.111, 1.873, 23.355], [1.609, 9.935, 23.281], [1.606, 8.844, 19.65], [-0.116, 8.842, 17.663], [3.353, 9.969, 21.328], [3.392, 6.351, 17.606], [6.746, 0.442, 15.386], [4.944, 1.817, 15.91], [-0.123, 8.578, 15.071], [1.052, 0.157, 15.267], [3.366, 6.543, 15.3], [6.711, 4.767, 11.941], [4.795, 5.472, 11.57], [9.902, 2.374, 15.002], [0.122, 5.046, 15.777], [9.444, 8.803, 12.727], [1.333, 7.01, 15.998], [8.526, 4.535, 15.126], [3.251, 10.248, 15.546], [4.309, 8.63, 12.072], [3.606, 3.169, 14.848], [8.05, 7.833, 10.717], [6.864, 8.88, 17.658], [7.011, 6.24, 15.161]]}, "notes_on_the_results": {"known_limit": "Where our DFT code holds a lanthanide's 4f shell in the core, it uses pslibrary's PAW files with an added f projector. That projector was set by agreement with VASP, so a repeat in VASP isn't wholly independent. "}, "run_times": ["melt and quench of 2 cells with the learned potential PET-MAD, 64 runs (163 atoms): 2,611 to 8,496 s each on 4 vCPUs (AMD EPYC, Intel Xeon).", "r²SCAN relaxation in our DFT code, 128 runs (163 atoms): 133 to 1,072 s each on 16 vCPUs (AMD EPYC, Intel Xeon).", "HSE06 single point in our DFT code, 4 runs (163 atoms): 507 to 1,267 s each on 16 vCPUs (AMD EPYC, Intel Xeon)."]}